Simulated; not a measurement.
{"formula": "Sc2OI3", "space_group": "C2/m", "property": "Bader charges", "method": {"name": "r²SCAN+rVV10, with Bader's analysis of the density", "program": "our DFT code", "known_error": "In our tests on over 100 crystals, our DFT code's and VASP's mean charges of an element differed by 0.01 e in the median, and by about 0.3 e at most, in perchlorates, where our DFT code's match a calculation with all the electrons."}, "notes": ["Sites are numbered by element in the order of the structure's list, and are given only where an element's atoms differ by 0.05 e or more.", "A Bader charge is not an oxidation state: in a salt it's usually smaller, and in an alloy it also counts how the atoms share the space.", "Our own script averages the atoms' charges, and gives any maximum of the density on a bond between two like atoms of a non-metal or metalloid to those atoms.", "The values leave out spin–orbit coupling."], "caution": "The crystal's structure or ground state is in some doubt; see the notes after the results.", "structure": {"cell": {"a": 18.465, "b": 3.828, "c": 10.501, "beta": 110.88}, "sites": [["Sc", "4i", 0.0731, 0, 0.4693], ["Sc", "4i", 0.4274, 0, 0.2652], ["O", "4i", 0.0439, 0, 0.641], ["I", "4i", 0.141, 0, 0.9571], ["I", "4i", 0.3006, 0, 0.3664], ["I", "4i", 0.4193, 0, 0.7482]], "relaxed_in": "r²SCAN+rVV10", "starting_structure": "a calculated one from the Open Quantum Materials Database"}, "values": {"mean_charges_e": {"Sc": 1.71, "O": -1.45, "I": -0.66}, "charges_of_unlike_sites_e": {"I1": -0.63, "I2": -0.68, "I3": -0.67}, "mean_basin_volumes_Å3": {"Sc": 11.8, "O": 13.1, "I": 45.5}}, "ground_state": {"method": "r²SCAN+rVV10", "program": "our DFT code", "energy_above_hull_meV_per_atom": 7, "magnetic_order": "none"}, "notes_on_the_results": {"notes": ["The remaining notes are on the crystal's structure and ground state.", "In r²SCAN+rVV10, a gap as narrow as this crystal's is often half the real one, or less."]}, "run_times": {"this_property": ["Our DFT code, r²SCAN+rVV10 single point with Bader charges (12 atoms, 120 k-points): 12 s on 16 vCPUs (AMD EPYC)."]}}